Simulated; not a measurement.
{"formula": "Sr(PF6)2", "space_group": "P-4m2", "property": "large polarons", "method": {"name": "r²SCAN+rVV10, by Fröhlich's model and Feynman's solution of it, from the band masses, the Born charges and the vibrations at Γ, with the response to a field in r²SCAN", "program": "dft", "known_error": "In our tests on six simple semiconductors and halides, the electrons' coupling lay within 20% of the value that follows from measurements in five (listed by Devreese, arXiv:cond-mat/0004497) and was half of it in CuCl (whose measured phonon we took from memory), and holes, edges of d or f bands and compounds of Pb, Bi or Po weren't tested."}, "notes": ["Masses are in electron masses, at the polar phonons' energy from each band edge, and α is the Fröhlich coupling. The model leaves out short-range forces, which can trap a carrier whatever its α.", "The remaining notes are on the crystal's structure and ground state.", "The gap of a halide in r²SCAN+rVV10 is typically 25 to 35% too narrow, by our tests."], "caution": "Some of these results are doubtful; see the notes after them.", "structure": {"cell": {"a": 5.287, "c": 7.304}, "sites": [["Sr", "1a", 0, 0, 0], ["P", "2g", 0, 0.5, 0.2646], ["F", "2g", 0, 0.5, 0.0315], ["F", "2g", 0, 0.5, 0.4773], ["F", "8l", 0.2143, 0.2824, 0.2514]], "relaxed_in": "r²SCAN+rVV10", "starting_structure": "a calculated one, made by putting other elements into a structure from the Materials Project or the Crystallography Open Database and relaxing it with the learned potential PET-OMat"}, "values": {"electron_frohlich_coupling": null, "electron_polaron_binding_meV": null, "electron_polaron_mass_m_e": null, "hole_frohlich_coupling": null, "hole_polaron_binding_meV": null, "hole_polaron_mass_m_e": null, "mean_longitudinal_polar_phonon_meV": null}, "ground_state": {"method": "r²SCAN+rVV10", "program": "dft", "energy_above_hull_meV_per_atom": 3, "magnetic_order": "none"}, "notes_on_the_results": {"notes": ["A polar vibration is so soft that the coupling depends on small errors in the forces. The lowest polar one lies at 20 cm⁻¹, and its kinetic energy is 89% F. Adding (2.5 meV)² to the square of each vibration's energy changes the coupling by more than our limit of 8%.", "ε∞ is 1.83 and ε₀ is too large to be sure of, and 1/ε∞ − 1/ε₀, as a mean over directions, is 0.306. The longitudinal polar modes that screen most lie between 3 and 118 meV. One mean stands for them only roughly. Of all this, only ε∞ counts as a value.", "Electrons, at Γ: the conductivity mass is 0.64, and α uses ⟨√m⟩² = 0.64. Summed over the polar modes, α is 6.58, and with a mean phonon of 29 meV the length √(ħ/2mω) is 14.4 Å. The polaron is bound by 214 meV, and its mass is 6.7. The polaron's binding and mass are unsure, since so strongly coupled a carrier may well trap itself and hop, which a large polaron's model doesn't describe. None of these numbers for the electrons counts as a value, since they rest on that soft vibration.", "Holes, at M: the conductivity mass is 4.0, and α uses ⟨√m⟩² = 6.0. Summed over the polar modes, α is 20.73, and with a mean phonon of 28 meV the length √(ħ/2mω) is 4.8 Å. The polaron is bound by 1350 meV, and its mass is 10000. By direction and band, the masses run from about 3.4 to 23 or more, so one mass stands for them only roughly. The polaron's binding and mass are unsure, since so strongly coupled a carrier may well trap itself and hop, which a large polaron's model doesn't describe. None of these numbers for the holes counts as a value, since they rest on that soft vibration, and since their band is so far from a parabola that the fitted conductivity mass may be far too light, and since in r²SCAN+rVV10 another valley at Γ, or a flat stretch of the band, lies within 0.05 eV of their edge, and the model leaves that out.", "The lowest vibration at Γ, at 20 cm⁻¹, is too near zero to tell whether the crystal would distort."]}, "run_times": {"this_property": ["r²SCAN+rVV10 finite-difference Γ-point phonons with their ground state (15 atoms, 54 k-points): 35 s on 16 vCPUs (AMD EPYC).", "r²SCAN DFPT permittivity and Born charges with their ground state (15 atoms, 54 k-points, further k-points of its own for the field's response): 12 s on 16 vCPUs (AMD EPYC).", "r²SCAN+rVV10 single point with band energies, 2 runs (15 atoms, 54 k-points, bands at 49 k-points): 7 to 9 s each on 16 vCPUs (AMD EPYC).", "r²SCAN+rVV10 single point with band energies, 2 runs (15 atoms, 54 k-points, bands at 3 k-points): 9 to 11 s each on 4 vCPUs (AMD EPYC).", "Together these used 18 vCPU-minutes."]}}